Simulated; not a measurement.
{"formula": "MnAgZn3", "space_group": "Cmcm", "property": "magnetic ground state among collinear orders", "method": {"name": "r²SCAN", "program": "dft", "known_error": "On metals of V to Ni other than oxides and halides in our tests, it told rightly whether a magnet has a net moment or is an antiferromagnet in 82 of 96, made strong magnets' net moments 14% too large on average, and gave moments to 13 of 22 that have no magnetic order. Its competing phases and elements may have used any of our builds. Put on one zero, their energies agreed within 0.13 meV per atom in nine of ten, but about one magnetic run in fifty ended in another state."}, "notes": ["The moments are spins alone, and a site's is that within a sphere whose radius is about 0.4 of its atom's shortest bond.", "A label such as Zn1 counts that element's sites, in the structure's order.", "Plain r²SCAN's moments in the antiferromagnetic metals that we tested were about right where the measured ones are large, but 1 to 2 μB too high where those are about 2 μB or less. Plain r²SCAN also gives moments, small or large, to many metals that have no magnetic order."], "caution": "Some of these results are doubtful; see the notes after them.", "structure": {"cell": {"a": 2.801, "b": 24.95, "c": 4.252}, "sites": [["Mn", "4c", 0, 0.0742, 0.25], ["Ag", "4c", 0, 0.7818, 0.25], ["Zn", "4c", 0, 0.3788, 0.25], ["Zn", "4c", 0, 0.4763, 0.25], ["Zn", "4c", 0, 0.6738, 0.25]], "relaxed_in": "r²SCAN", "starting_structure": "a calculated one from the Alexandria database"}, "values": {"magnetic_order": "antiferromagnetic", "kind_of_order_is_decided_in_this_method": true, "net_moment_μB_per_formula_unit": 0.0, "site_moments_μB": {"Mn": [3.92, -3.92], "Zn1": [0.04, -0.04]}, "list_of_orders": [{"order": "the ground state's order (spins opposed in none of the Mn–Mn pairs at 2.79 Å, half at 4.26 Å and none at 9.12 Å)", "energy_meV_per_magnetic_atom": -35}, {"order": "spins opposed in none of the Mn–Mn pairs at 2.79 Å, 3/4 at 4.26 Å and half at 9.12 Å", "energy_meV_per_magnetic_atom": -25}, {"order": "spins opposed in none of the Mn–Mn pairs at 2.79 Å, half at 4.26 Å and all at 9.12 Å", "energy_meV_per_magnetic_atom": -20}, {"order": "parallel spins", "energy_meV_per_magnetic_atom": 0}, {"order": "spins opposed in all of the Mn–Mn pairs at 2.79 Å, none at 4.26 Å and half at 9.12 Å", "energy_meV_per_magnetic_atom": 52}]}, "ground_state": {"method": "r²SCAN", "program": "dft", "energy_above_hull_meV_per_atom": 7}, "notes_on_the_results": {"notes": ["By their coarse meshes of k-points, the list's energies can be several meV off.", "Spins are parallel out to 4.25 Å, and opposed in all of the Mn–Mn pairs at 4.27 Å and in half at 5.10 Å. The spins form (010) layers 3.7 to 8.8 Å apart, two up and two down.", "This is the lowest state found from nine collinear starts. The list's distances and energies, per Mn, are from rougher runs with fewer k-points, on the structure relaxed from parallel spins. With the two compared states relaxed and with the full k-points, this state lies 34 meV per Mn below parallel spins. The list leaves out further states, from +7.7 up."]}}